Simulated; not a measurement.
{"formula": "Cs3RbK2Cl6", "space_group": "C2/m", "property": "orbital make-up of the electronic states", "method": {"name": "r²SCAN+rVV10, with Löwdin's projections of the states", "program": "our DFT code", "known_error": "In our tests on 61 crystals, our DFT code and VASP agreed within 0.05 eV on a centre and 1 point on a share nine times in ten, but another choice of orbitals often changes a share by 10 to 60% of itself, and typically moves a centre by 0.1 eV, or by 0.3 for an early metal's d and 0.7 for a metal's p."}, "notes": ["Our DFT code projects the states on free atoms' orbitals, made orthogonal by Löwdin's method, and our own script averages over energy, so counts and shares are approximate.", "A shell's centre is the mean energy of the middle 80% of its filled states, over all its element's atoms, and its marks are the means around their 10% and 90% points. Its count includes its share of the bonds, so a formally empty shell has one too.", "Energies are from the valence-band top, and states are counted down to −17 eV. A shell may have gaps between its marks, so its centre is a mean and needn't be a level. Weight in a distant band can pull a mark far out, and the centre too.", "The shares of the highest filled and the lowest empty state are means over any states that are degenerate with them. Those within 0.3 eV can differ, since a flatter band nearby can outweigh that state.", "The empty d shell of Cs isn't projected on, so the other atoms' shares take in part of that weight.", "These states are calculated without spin–orbit coupling, which would split Cs 5p and Rb 4p.", "The remaining notes are on the crystal's structure and ground state.", "The gap of a halide in r²SCAN+rVV10 is typically 25 to 35% too narrow, by our tests."], "caution": "Some of these results are doubtful; see the notes after them.", "structure": {"cell": {"a": 8.061, "b": 13.954, "c": 8.209, "beta": 109.11}, "sites": [["Cs", "2a", 0, 0, 0], ["Cs", "4g", 0, 0.3362, 0], ["Rb", "2d", 0, 0.5, 0.5], ["K", "4h", 0, 0.1673, 0.5], ["Cl", "4i", 0.232, 0, 0.7224], ["Cl", "8j", 0.2463, 0.329, 0.7259]], "relaxed_in": "r²SCAN+rVV10", "starting_structure": "a calculated one from the Alexandria database"}, "values": {"filled_shells": {"Cs 5p": {"electrons_per_atom": 6.0, "centre_eV": -5.88, "lower_mark_eV": -6.1, "upper_mark_eV": -5.7}, "Rb 4p": {"electrons_per_atom": 6.0, "centre_eV": -8.11, "lower_mark_eV": -8.2, "upper_mark_eV": -8.1}, "K 3p": {"electrons_per_atom": 6.0, "centre_eV": -10.87, "lower_mark_eV": -10.9, "upper_mark_eV": -10.8}, "Cl 3p": {"electrons_per_atom": 5.8, "centre_eV": -0.33, "lower_mark_eV": -0.7, "upper_mark_eV": -0.1}}, "shares_within_0.3_eV_of_the_valence_band_top_percent": {"Cl 3p": 96, "the rest": 4}, "shares_within_0.3_eV_of_the_conduction_band_bottom_percent": {"Cl 3p": 2, "the rest": 98}, "shares_of_the_highest_filled_state_percent": {"Cl 3p": 98, "the rest": 2}, "shares_of_the_lowest_empty_state_percent": {"the rest": 100}}, "ground_state": {"method": "r²SCAN+rVV10", "program": "our DFT code", "energy_above_hull_meV_per_atom": 30, "magnetic_order": "none"}, "notes_on_the_results": {"notes": ["The highest energy at which Cs 5p holds most of the states is −5.67 eV, and the next band begins 4.75 eV above that. The highest energy at which Rb 4p holds most of the states is −8.07 eV, and the next band begins 1.90 eV above that. The highest energy at which K 3p holds most of the states is −10.77 eV, and the next band begins 2.60 eV above that.", "The rest of the states lies in shells that aren't named, such as most elements' outer s, or in no orbital, as between the atoms. At the conduction-band bottom it is so large that the named shells are a poor description. Most metals' empty p shells aren't projected on, so their neighbours' counts and shares take in part of that weight."]}, "run_times": {"this_property": ["Our DFT code, r²SCAN+rVV10 single point with density of states (12 atoms, 4×4×4 k-mesh, 567-point k-mesh for the density of states): 45 s on 16 vCPUs (Intel Xeon)."]}}